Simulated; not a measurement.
{"formula": "HfPtGa", "space_group": "P-62m", "property": "relaxed structure and formation energy", "method": {"name": "r²SCAN", "program": "dft", "known_error": "On alloys and other crystals with few anions or none in our tests, it missed measured formation enthalpies by 0.05 eV per atom and volumes by 1.5% on average. Its competing phases and elements may have used any of our builds. Put on one zero, their energies agreed within 0.13 meV per atom in nine of ten, but about one magnetic run in fifty ended in another state."}, "notes": ["A learned potential took the relaxation's first steps, and DFT finished it. No distortion of lower symmetry was looked for, except any that an order of spins or orbitals brings, so the crystal may be unstable against one.", "The values with spin–orbit coupling rest on a further run, with no atom moved. All the others leave it out.", "The hull is built from a list of measured and predicted phases of these elements, in the same method. Most of those were relaxed by a learned potential and then loosely by DFT, which in a few left the potential's cell as it was.", "In our tests the cohesive energies of 22 transition metals missed by 0.4 eV per atom on average, and a compound carries its elements' errors in proportion.", "The states at the Fermi level are averaged over about 0.1 eV.", "A label such as Pt1 counts that element's sites, in the structure's order.", "The formation energy is relative to hcp Hf, fcc Pt and α-Ga."], "values": {"formation_energy_eV_per_atom": -1.032, "energy_above_hull_meV_per_atom": 12, "cohesive_energy_eV_per_atom": 5.99, "band_gap_eV": 0.0, "states_at_fermi_level_per_eV_per_atom": 0.18, "unenhanced_sommerfeld_coefficient_mJ_per_K2_per_mol_of_atoms": 0.43, "density_g_per_cm3": 14.21, "volume_Å3_per_atom": 17.27, "magnetic_order": "none", "formation_energy_with_spin_orbit_eV_per_atom": -1.033, "band_gap_with_spin_orbit_eV": 0.0, "states_at_fermi_level_with_spin_orbit_per_eV_per_atom": 0.19, "dimensions_of_bonding": 3, "is_polar": false, "nearest_neighbours_Å": {"Pt–Ga": 2.59, "Hf–Pt": 2.81}, "neighbours": {"Hf": "5 Pt at 2.81 Å, 6 Ga (2 at 2.99 and 4 at 3.05 Å) and 2 Hf at 3.55 Å", "Pt1": "6 Ga at 2.59 Å and 3 Hf at 2.81 Å", "Pt2": "3 Ga at 2.64 Å and 6 Hf at 2.81 Å", "Ga": "4 Pt (2 at 2.59 and 2 at 2.64 Å) and 6 Hf (2 at 2.99 and 4 at 3.05 Å)"}, "shortest_distances_of_other_pairs_Å": {"Ga–Ga": 3.27, "Pt–Pt": 3.55}, "lowest_mixture_of_other_formulas": [{"formula": "Pt2HfGa", "space_group": "P6_3/mmc", "share_of_atoms": 0.533, "formation_energy_eV_per_atom": -1.076, "structure_is_from": "Alexandria"}, {"formula": "Hf2Ga3", "space_group": "Fdd2", "share_of_atoms": 0.333, "formation_energy_eV_per_atom": -0.561, "structure_is_from": "the Materials Project"}, {"formula": "HfPt", "space_group": "Cmcm", "share_of_atoms": 0.133, "formation_energy_eV_per_atom": -1.221, "structure_is_from": "the Materials Project"}], "energy_above_that_mixture_meV_per_atom": -108}, "structure": {"cell": {"a": 7.113, "c": 3.547}, "sites": [["Hf", "3f", 0.3953, 0, 0], ["Pt", "1a", 0, 0, 0], ["Pt", "2d", "1/3", "2/3", 0.5], ["Ga", "3g", 0.7343, 0, 0.5]], "relaxed_in": "r²SCAN", "before_relaxation": {"source": "a calculated one from the Alexandria database", "space_group": "P-62m", "cell": {"a": 7.181, "c": 3.541}, "sites": [["Hf", "3f", 0.3939, 0, 0], ["Pt", "1a", 0, 0, 0], ["Pt", "2d", "1/3", "2/3", 0.5], ["Ga", "3g", 0.7335, 0, 0.5]]}}, "notes_on_the_results": {"notes": ["The crystal lies 12 meV per atom above another structure of this formula, one from the Materials Project in space group P-62c. That structure has a formation energy of −1.044 eV per atom and 17.2 Å³ per atom, and is listed with 18 atoms in its primitive cell. On its own mesh of k-points, that structure's gap is zero in r²SCAN. The Materials Project or the COD lists a sample in that space group.", "The relaxed crystal is itself among the listed phases, one built by analogy with a form of HfPtAl.", "No lower state came from starting with parallel spins."]}, "run_times": {"relaxation_and_ground_state": ["The learned potential PET-MAD, first guess at the structure, which DFT may not use (9 atoms): 11 s on 4 vCPUs (AMD EPYC).", "r²SCAN single point, 5 runs (9 atoms): from 10 s (250 k-points, light settings) to 24 s (112 k-points, spin-polarised) on 4 vCPUs, summing to 75 s.", "r²SCAN relaxation (9 atoms, 297 k-points, 4 steps): 16 s on 4 vCPUs (AMD EPYC).", "r²SCAN single point with band energies (9 atoms, 396 k-points, bands at 140 k-points): 8 s on 16 vCPUs (AMD EPYC).", "r²SCAN single point with density of states (9 atoms, 128 k-points, 1,024-point k-mesh for the density of states): 17 s on 4 vCPUs (Intel Xeon).", "r²SCAN+SOC single point with density of states (9 atoms, 128 k-points, 1,024-point k-mesh for the density of states): 21 s on 16 vCPUs (AMD EPYC).", "Together these used 16 vCPU-minutes."]}}